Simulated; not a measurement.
{"formula": "AsSeI", "space_group": "P2_1/c", "property": "an insulator's quasiparticle gap, as photoemission measures it", "method": {"name": "a repeat of G₀W₀, starting from the crystal as relaxed in r²SCAN+rVV10", "program": "VASP 6.6.1", "settings": {"start": "r²SCAN"}, "as_run": ["G₀W₀ was repeated only on a coarser k-mesh and with the smaller bases, with no estimate of the repeat's own error. The corrections for finer meshes and for the largest basis are our DFT code's in both results, and are unchecked."], "by_quantity": ["band gap, least direct gap: G₀W₀ from r²SCAN"], "the_first_calculation_in_general": "One step of many-body perturbation theory corrects a starting functional's band edges for screened exchange and correlation. Excitons, phonons and spin–orbit coupling, which usually lower absorption edges, are left out. Started from r²SCAN it averaged 0.1 eV above 24 simple solids' measured gaps, and started from HSE06 0.3, scattering by 0.2. From r²SCAN, shallow filled d levels left gaps too narrow, by 1.4 eV in CuCl and 0.5 in ZnO, probably partly because our basis is incomplete. Our DFT code calculates the quasiparticle levels. Our own scripts extrapolate them in plane waves and k-points, interpolate the corrections onto the crystal's denser bands, and for heavy atoms may estimate spin–orbit coupling from its effect in r²SCAN."}, "caution": "Some of these results are doubtful; see the notes after them.", "values": {"band_gap_by_G₀W₀_from_r²SCAN_in_eV": 2.27, "least_direct_gap_by_G₀W₀_from_r²SCAN_in_eV": 2.34, "excess_of_the_least_direct_gap_over_the_band_gap_by_G₀W₀_from_r²SCAN_in_eV": 0.07}, "structure": {"cell": {"a": 8.903, "b": 4.097, "c": 13.001, "beta": 130.51}, "sites": [["As", "4e", 0.2207, 0.1269, 0.3616], ["Se", "4e", 0.0882, 0.5458, 0.1853], ["I", "4e", 0.3587, -0.0036, 0.0808]], "relaxed_in": "r²SCAN+rVV10", "starting_structure": "a measured one from the Crystallography Open Database"}, "notes_on_the_results": {"notes": ["VASP repeated G₀W₀ from r²SCAN on the ground state's structure, with its own PAW files, on 2 k-points. A band edge lies off that mesh, so the two codes are taken to differ there as they do on it. VASP also repeated the runs that extrapolate the basis, up to a cutoff of 165 eV in the screening, on a coarse mesh. The corrections for finer meshes and higher cutoffs are our DFT code's.", "Band gap by G₀W₀: 2.27 eV with VASP's runs in place of those of our DFT code, against 2.24 from our DFT code alone. The least direct gap is 2.34 eV, against 2.30.", "G₀W₀ was repeated only on a coarser k-mesh and with the smaller bases, with no estimate of the repeat's own error. The corrections for finer meshes and for the largest basis are our DFT code's in both results, and are unchecked."]}, "run_times": {"this_calculation": ["VASP, G₀W₀@r²SCAN quasiparticle energies with their ground state, 2 runs (12 atoms, 2 k-points): 11 min (1,024 bands, 105 eV screening cutoff) and 12 min (960 bands, 100 eV screening cutoff) on 16 vCPUs (AMD EPYC).", "VASP, G₀W₀@r²SCAN quasiparticle energies with their ground state (12 atoms, 2 k-points, 1,860 bands, 165 eV screening cutoff): 18 min on 60 vCPUs (AMD EPYC).", "Together these used 25 vCPU-hours."]}}